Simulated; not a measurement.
{"formula": "Na2ZnSiO4", "space_group": "Pc", "property": "band gap under pressure", "method": {"name": "r²SCAN, from cells of slightly less and more volume with the shape and atoms relaxed, at 0 K", "program": "dft", "known_error": "In our tests of r²SCAN on nine mostly stiff crystals without moments, the gap's dE/d ln V was on average 1.0 eV from the measured one and its dE/dP 7 meV per GPa, though a soft crystal's error per GPa can be many times that."}, "notes": ["The remaining notes are on the crystal's structure and ground state.", "The gap in r²SCAN is typically 20 to 30% too narrow, by our tests."], "structure": {"cell": {"a": 5.234, "b": 5.447, "c": 8.751, "beta": 126.93}, "sites": [["Na", "2a", 0, 0.1836, 0], ["Na", "2a", 0.2597, 0.3223, 0.7552], ["Zn", "2a", 0.496, 0.188, 0.5058], ["Si", "2a", 0.7392, 0.3128, 0.2532], ["O", "2a", 0.0711, 0.2092, 0.4471], ["O", "2a", 0.4563, 0.2896, 0.28], ["O", "2a", 0.6291, 0.1584, 0.0613], ["O", "2a", 0.7904, 0.3976, 0.7258]], "relaxed_in": "r²SCAN", "starting_structure": "a measured one from the Crystallography Open Database"}, "values": {"gap_slope_with_pressure_meV_per_GPa": 46.5, "gap_slope_with_log_volume_eV": -3.88, "least_direct_gap_slope_with_log_volume_eV": -4.85, "hydrostatic_bulk_modulus_GPa": 83.3}, "ground_state": {"method": "r²SCAN", "program": "dft", "energy_above_hull_meV_per_atom": 0, "band_gap_eV": 3.88, "magnetic_order": "none"}, "notes_on_the_results": {"notes": ["With 2% less and more volume (steps of 0.02 in ln V), and the shape and atoms relaxed, the pressure changes by +1.72 and −1.61 GPa, which is a bulk modulus of 83.3 GPa. Each 1% of volume changes a by 0.44%, b by 0.46% and c by 0.24%, and the angles too.", "The r²SCAN gap changes by +76 meV when squeezed and by −79 meV when stretched, so dE/d ln V is −3.88 eV and dE/dP is 46.5 meV per GPa.", "The least direct gap changes by +98 meV when squeezed and by −97 meV when stretched, so its dE/d ln V is −4.85 eV and its dE/dP is 58.3 meV per GPa."]}, "run_times": {"this_property": ["r²SCAN relaxation in a fixed cell, 9 runs (16 atoms, 200 k-points): from 13 s (1 step) to 37 s (2 steps) on 16 vCPUs, summing to 3.5 min.", "r²SCAN single point with band energies (16 atoms, 54 k-points, bands at 54 k-points): 27 s on 4 vCPUs (AMD EPYC).", "r²SCAN single point with band energies, 2 runs (16 atoms, 54 k-points, bands at 54 k-points): 8 to 12 s each on 16 vCPUs (AMD EPYC).", "Together these used 63 vCPU-minutes."]}}